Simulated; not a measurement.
{"material": "amorphous Al₀.₅Ga₀.₅O₁.₂₉N₀.₁₄ on Si", "family": "amorphous insulators on silicon, germanium and other cubic channels", "design": {"channel": "Si", "host": "Ga", "guest": "Al", "share": 0.5, "nitrogen": 0.1}, "what": "one periodic stack of amorphous Al₀.₅Ga₀.₅O₁.₂₉N₀.₁₄ and Si(001), with two interfaces", "formula": "Al29Ga29N10O88Si88", "method": "A stack is periodic, with two abrupt interfaces on Si(001), and has no native oxide, interlayer, hydrogen or fixed charge. The insulator has just enough extra anions to take the electrons of the faces' cut bonds. The insulator was melted and quenched between the faces by the learned potential PET-MAD, with every mass set to 25 u, under restraints that keep the channel whole, its back bonds free of anions, the anions apart and the film unpolarised. Then r²SCAN relaxed it for up to about eight steps at one k-point, with the channel's inner planes held, and lined up the two sides by the potentials at their atoms. The insulator's edges are medians over 6 cells of the glass alone, which PET-MAD quenched and r²SCAN relaxed. They are from PBE0 with 1/ε∞ of exact exchange, in one snapshot of PET-MAD's zero-point and 300 K vibrations. The channel's edges are HSE06's at r²SCAN's lattice, with the valence edge raised as spin–orbit coupling raises r²SCAN's. The code is our DFT code, but for the channel's lattice and spin–orbit shift and the glass's ε∞, which are VASP's.", "check_against_measurements": {"summary": "This method failed its check, against internal photoemission from one group on 12 channels and photoemission from seven groups on silicon. Between channels, a change in the insulator's conduction edge over the channel's valence edge was 0.68 eV off (root mean square), where 0.5 was allowed and predicting no change gives 0.70. A change of insulator was 0.69 eV off for electrons, against 0.64, and 0.87 for holes, against 0.92. Without silica, both were about twice as far off as predicting no change. Against internal photoemission, the conduction edges of insulators other than silica lay 0.5 eV too low on silicon, on average, and 0.5 eV too high on germanium. Barriers for holes were 0.7 eV too high on average, and Al₂O₃'s and HfO₂'s on silicon 0.9 to 2.3 eV too high. Nine of the alloy channels weren't compared, SiGe among them. The channel's gap, which the barrier for electrons subtracts, is unchecked, as are the density, the permittivity and the bonds.", "properties": {}}, "caveats": ["The potential feels no long-range field, and it sets where the ions near the interface end up, and so the interface's dipole. Melting eight pairs again in r²SCAN moved their mean barriers by up to 0.7 eV, and the standard errors leave that out.", "A stack has a gap if r²SCAN gives it over 0.3 eV at its one k-point. The others are averaged in, and the mean is unsound if they are the majority.", "By our own rule, a cell is partly crystallised if its cations' strongest Bragg peak is over half a perfect crystal's. Glassy ones have 0.15 to 0.4 of it, and some lie between.", "The hybrid's gaps of these glasses can miss those of real films by about 2 eV either way. Silica's is 9.9 eV against a measured 8.9 (Afanas'ev and Stesmans, 2000)."], "against_photoemission": "This very pair wasn't compared. In the check's Al₂O₃ on Si, the insulator's conduction edge over the channel's valence edge is 1.37 eV below the median of 4 series of measurements (whose values span 0.6 eV), and the barrier for holes is 1.87 eV above the median of 6 series of measurements (whose values span 1.0 eV). In the check's Al₂Hf₂O₇ on Si, the insulator's conduction edge over the channel's valence edge is 0.76 eV below one group's measured value, and the barrier for holes is 1.77 eV above one group's measured value. In the check's AlLaO₃ on Si, the insulator's conduction edge over the channel's valence edge is within 0.1 eV of one group's measured value, and the barrier for holes is 0.36 eV above what follows from that group's gap of the insulator. Nitrogen moves the valence edge, and this design may miss by another amount.", "this_stack": {"electron_barrier_ev": 0.021, "hole_barrier_ev": 4.18, "r2scan_gap_at_one_k_point_ev": 0.535}, "mean_of_all_stacks": {"electron_barrier_ev": null, "hole_barrier_ev": null, "percent_with_a_gap": 30.0}, "partly_crystallised": false, "strongest_bragg_peak_of_the_cations": 0.201, "mean_atom_of_the_channel_faces": {"bonds_to_insulator_anions": 2.125, "bonds_to_insulator_cations": 0.0, "bonds_along_the_face": 0.0, "share_with_under_four_bonds": 0.0}, "largest_force_left_ev_angstrom": 0.193, "quench_ps": 14.4, "structure_from_learned_potential": {"lattice_angstrom": [[10.88, 0.0, 0.0], [0.0, 10.88, 0.0], [0.0, 0.0, 32.092]], "sites_fractional": [["Si", 0.0153, 0.0043, 0.4162], ["Si", 0.2154, 0.2163, 0.4229], ["Si", 0.9902, 0.4664, 0.4254], ["Si", 0.2231, 0.7472, 0.4211], ["Si", 0.5107, 0.9958, 0.4236], ["Si", 0.7742, 0.2613, 0.4253], ["Si", 0.5049, 0.5301, 0.4255], ["Si", 0.7182, 0.7321, 0.4261], ["Si", 0.1265, 0.3687, 0.3799], ["Si", 0.3693, 0.1135, 0.3839], ["Si", 0.1239, 0.8736, 0.3739], ["Si", 0.3694, 0.6322, 0.3812], ["Si", 0.6193, 0.3745, 0.3874], ["Si", 0.8689, 0.1201, 0.3801], ["Si", 0.6236, 0.8692, 0.3792], ["Si", 0.8718, 0.6192, 0.3875], ["Si", 0.9962, 0.2474, 0.3384], ["Si", 0.2516, 0.0005, 0.3368], ["Si", 0.9916, 0.7416, 0.3396], ["Si", 0.2504, 0.4998, 0.3394], ["Si", 0.4969, 0.2474, 0.3426], ["Si", 0.7469, 0.9965, 0.3382], ["Si", 0.496, 0.7492, 0.3379], ["Si", 0.7467, 0.497, 0.342], ["Si", 0.125, 0.125, 0.2966], ["Si", 0.375, 0.375, 0.2966], ["Si", 0.125, 0.625, 0.2966], ["Si", 0.375, 0.875, 0.2966], ["Si", 0.625, 0.125, 0.2966], ["Si", 0.875, 0.375, 0.2966], ["Si", 0.625, 0.625, 0.2966], ["Si", 0.875, 0.875, 0.2966], ["Si", 0.0, 0.0, 0.2543], ["Si", 0.25, 0.25, 0.2543], ["Si", 0.0, 0.5, 0.2543], ["Si", 0.25, 0.75, 0.2543], ["Si", 0.5, 0.0, 0.2543], ["Si", 0.75, 0.25, 0.2543], ["Si", 0.5, 0.5, 0.2543], ["Si", 0.75, 0.75, 0.2543], ["Si", 0.125, 0.375, 0.2119], ["Si", 0.375, 0.125, 0.2119], ["Si", 0.125, 0.875, 0.2119], ["Si", 0.375, 0.625, 0.2119], ["Si", 0.625, 0.375, 0.2119], ["Si", 0.875, 0.125, 0.2119], ["Si", 0.625, 0.875, 0.2119], ["Si", 0.875, 0.625, 0.2119], ["Si", 0.0, 0.25, 0.1695], ["Si", 0.25, 0.0, 0.1695], ["Si", 0.0, 0.75, 0.1695], ["Si", 0.25, 0.5, 0.1695], ["Si", 0.5, 0.25, 0.1695], ["Si", 0.75, 0.0, 0.1695], ["Si", 0.5, 0.75, 0.1695], ["Si", 0.75, 0.5, 0.1695], ["Si", 0.125, 0.125, 0.1271], ["Si", 0.375, 0.375, 0.1271], ["Si", 0.125, 0.625, 0.1271], ["Si", 0.375, 0.875, 0.1271], ["Si", 0.625, 0.125, 0.1271], ["Si", 0.875, 0.375, 0.1271], ["Si", 0.625, 0.625, 0.1271], ["Si", 0.875, 0.875, 0.1271], ["Si", 0.9919, 0.0057, 0.0838], ["Si", 0.2528, 0.2545, 0.0839], ["Si", 0.0062, 0.4927, 0.0824], ["Si", 0.2413, 0.7572, 0.086], ["Si", 0.5065, 0.9987, 0.0835], ["Si", 0.7536, 0.2471, 0.084], ["Si", 0.4973, 0.5051, 0.0829], ["Si", 0.7501, 0.7526, 0.0808], ["Si", 0.1382, 0.3737, 0.0359], ["Si", 0.3883, 0.1361, 0.0436], ["Si", 0.1241, 0.8892, 0.0424], ["Si", 0.3763, 0.6546, 0.0438], ["Si", 0.6224, 0.367, 0.043], ["Si", 0.8805, 0.1318, 0.0375], ["Si", 0.6292, 0.8847, 0.0345], ["Si", 0.8842, 0.6215, 0.0402], ["Si", 0.0388, 0.222, 0.9913], ["Si", 0.2524, 0.0209, 0.0067], ["Si", 0.0111, 0.6928, 0.9845], ["Si", 0.2512, 0.5376, 0.0026], ["Si", 0.5308, 0.2246, 0.996], ["Si", 0.7496, 0.0195, 0.9888], ["Si", 0.4512, 0.8151, 0.996], ["Si", 0.7342, 0.5046, 0.0046], ["Ga", 0.5999, 0.7642, 0.6942], ["O", 0.9794, 0.6254, 0.8226], ["O", 0.1268, 0.9425, 0.5276], ["Ga", 0.413, 0.4134, 0.5127], ["O", 0.6103, 0.4934, 0.8197], ["O", 0.8802, 0.0092, 0.9523], ["O", 0.6518, 0.6464, 0.7348], ["Al", 0.1297, 0.3381, 0.5033], ["Ga", 0.4343, 0.4592, 0.7041], ["O", 0.7869, 0.4614, 0.9566], ["N", 0.0114, 0.2421, 0.5356], ["Ga", 0.3511, 0.9556, 0.6752], ["O", 0.4368, 0.5608, 0.7489], ["Ga", 0.6245, 0.7306, 0.5896], ["O", 0.2682, 0.5374, 0.6098], ["Al", 0.6168, 0.8166, 0.915], ["O", 0.3993, 0.3481, 0.8338], ["Ga", 0.8421, 0.3274, 0.9201], ["Al", 0.1518, 0.3913, 0.7328], ["O", 0.5842, 0.1195, 0.4378], ["Ga", 0.0112, 0.4883, 0.8521], ["Al", 0.5669, 0.619, 0.7844], ["O", 0.4872, 0.4909, 0.9019], ["Al", 0.2531, 0.3963, 0.6387], ["Ga", 0.3016, 0.6203, 0.7791], ["Ga", 0.998, 0.336, 0.5891], ["O", 0.8748, 0.967, 0.5335], ["Ga", 0.7951, 0.037, 0.9008], ["O", 0.3673, 0.5082, 0.9691], ["O", 0.7705, 0.1764, 0.5625], ["O", 0.1866, 0.6731, 0.5293], ["N", 0.9226, 0.6869, 0.7327], ["O", 0.6732, 0.4181, 0.6089], ["Al", 0.6741, 0.4782, 0.5566], ["O", 0.7683, 0.2462, 0.7246], ["O", 0.7232, 0.8908, 0.692], ["Ga", 0.7257, 0.0033, 0.5599], ["O", 0.9354, 0.6845, 0.9412], ["Ga", 0.9148, 0.6515, 0.5653], ["O", 0.0515, 0.8431, 0.9919], ["O", 0.6242, 0.5997, 0.9911], ["Al", 0.5954, 0.2111, 0.735], ["Ga", 0.8768, 0.3285, 0.6887], ["O", 0.3464, 0.9194, 0.9817], ["O", 0.1677, 0.5243, 0.7644], ["O", 0.8885, 0.357, 0.4343], ["O", 0.2504, 0.3833, 0.9049], ["Ga", 0.824, 0.8296, 0.6413], ["Ga", 0.0453, 0.6548, 0.7705], ["O", 0.7927, 0.4091, 0.5312], ["Ga", 0.8707, 0.8476, 0.7248], ["O", 0.6992, 0.7029, 0.8114], ["Al", 0.4727, 0.493, 0.8479], ["O", 0.6017, 0.1636, 0.6336], ["Ga", 0.5843, 0.1899, 0.9094], ["O", 0.9592, 0.7754, 0.6031], ["O", 0.9615, 0.8817, 0.6733], ["O", 0.4812, 0.9151, 0.4649], ["Ga", 0.6758, 0.5338, 0.6522], ["O", 0.5887, 0.8672, 0.8645], ["O", 0.5095, 0.1214, 0.858], ["Ga", 0.7749, 0.552, 0.83], ["Ga", 0.9124, 0.0226, 0.8031], ["N", 0.0783, 0.027, 0.7848], ["Ga", 0.7245, 0.2547, 0.6103], ["O", 0.781, 0.4758, 0.6907], ["Al", 0.0783, 0.6301, 0.4883], ["O", 0.8162, 0.9625, 0.8485], ["Ga", 0.2166, 0.9147, 0.7902], ["Al", 0.4776, 0.9628, 0.8416], ["Al", 0.3825, 0.3911, 0.9325], ["O", 0.0094, 0.392, 0.7114], ["O", 0.5125, 0.2869, 0.5083], ["O", 0.4032, 0.3547, 0.6229], ["O", 0.6161, 0.6262, 0.4382], ["O", 0.177, 0.2492, 0.7591], ["O", 0.5576, 0.9301, 0.7931], ["O", 0.1126, 0.3724, 0.8316], ["O", 0.5939, 0.0528, 0.5248], ["O", 0.2342, 0.2739, 0.4691], ["O", 0.0249, 0.5119, 0.5735], ["Al", 0.4379, 0.5231, 0.6067], ["O", 0.8095, 0.9228, 0.7726], ["Al", 0.4572, 0.2252, 0.6527], ["O", 0.262, 0.8137, 0.4637], ["N", 0.4765, 0.2605, 0.9465], ["O", 0.1087, 0.1133, 0.4315], ["O", 0.243, 0.4222, 0.5331], ["O", 0.9799, 0.278, 0.9479], ["O", 0.1372, 0.3007, 0.6206], ["Al", 0.8412, 0.2631, 0.5215], ["O", 0.1411, 0.6194, 0.9795], ["O", 0.6467, 0.1333, 0.9812], ["O", 0.4873, 0.7646, 0.9462], ["Al", 0.7011, 0.868, 0.8173], ["N", 0.3279, 0.1185, 0.6554], ["O", 0.8186, 0.4628, 0.7785], ["O", 0.5028, 0.5449, 0.6597], ["O", 0.4579, 0.6888, 0.5952], ["O", 0.5713, 0.0704, 0.7058], ["O", 0.2674, 0.4188, 0.693], ["O", 0.0665, 0.0336, 0.6064], ["O", 0.1148, 0.6505, 0.4364], ["Ga", 0.0842, 0.2055, 0.8077], ["O", 0.2848, 0.9888, 0.7372], ["Al", 0.8874, 0.8538, 0.493], ["O", 0.0479, 0.4685, 0.4778], ["O", 0.7435, 0.968, 0.6169], ["Ga", 0.3797, 0.838, 0.6016], ["Al", 0.5982, 0.1729, 0.4887], ["Ga", 0.027, 0.0556, 0.5487], ["Al", 0.5004, 0.225, 0.8147], ["Al", 0.1562, 0.0988, 0.7362], ["N", 0.6922, 0.706, 0.6435], ["O", 0.1934, 0.7522, 0.7739], ["Al", 0.0408, 0.9746, 0.954], ["O", 0.9512, 0.7076, 0.5111], ["O", 0.42, 0.6278, 0.821], ["O", 0.4929, 0.9211, 0.6357], ["N", 0.8594, 0.4779, 0.8791], ["O", 0.8816, 0.2913, 0.6313], ["Ga", 0.472, 0.9904, 0.7474], ["O", 0.6828, 0.6686, 0.9112], ["Al", 0.0686, 0.8828, 0.6303], ["O", 0.3726, 0.8752, 0.5444], ["O", 0.0754, 0.117, 0.691], ["O", 0.2381, 0.8582, 0.6361], ["O", 0.6293, 0.8479, 0.5502], ["Al", 0.2353, 0.8371, 0.5159], ["O", 0.9703, 0.9225, 0.4543], ["O", 0.7577, 0.2155, 0.4764], ["O", 0.9087, 0.2035, 0.802], ["O", 0.4179, 0.5007, 0.4649], ["Al", 0.5142, 0.913, 0.5174], ["O", 0.1957, 0.1659, 0.8522], ["O", 0.6781, 0.9513, 0.9355], ["Al", 0.8043, 0.5716, 0.7353], ["O", 0.7449, 0.6251, 0.5642], ["Al", 0.1852, 0.546, 0.5637], ["O", 0.4557, 0.8445, 0.7118], ["Al", 0.8201, 0.5902, 0.9226], ["Ga", 0.1608, 0.1375, 0.6433], ["Ga", 0.2079, 0.0059, 0.8727], ["O", 0.4562, 0.1544, 0.768], ["Al", 0.6279, 0.0076, 0.6565], ["O", 0.5089, 0.4946, 0.5553], ["Al", 0.2475, 0.3173, 0.8581], ["N", 0.7479, 0.2035, 0.895], ["Ga", 0.5299, 0.5955, 0.9456], ["N", 0.1362, 0.0958, 0.978], ["O", 0.6419, 0.2611, 0.7889], ["Al", 0.7959, 0.2984, 0.7776], ["N", 0.316, 0.929, 0.8377], ["O", 0.7543, 0.8043, 0.4682], ["O", 0.5131, 0.31, 0.6995], ["O", 0.0861, 0.9504, 0.9029]]}, "structure_after_r2scan": {"lattice_angstrom": [[10.88, 0.0, 0.0], [0.0, 10.88, 0.0], [0.0, 0.0, 32.092]], "sites_fractional": [["Si", 0.0178, 0.0043, 0.4179], ["Si", 0.218, 0.2134, 0.4239], ["Si", 0.9911, 0.4619, 0.426], ["Si", 0.2256, 0.7451, 0.4216], ["Si", 0.5072, 0.0049, 0.4265], ["Si", 0.778, 0.2603, 0.4259], ["Si", 0.51, 0.526, 0.4255], ["Si", 0.718, 0.7301, 0.4272], ["Si", 0.1293, 0.3669, 0.381], ["Si", 0.368, 0.1119, 0.3839], ["Si", 0.1251, 0.8734, 0.3753], ["Si", 0.3727, 0.631, 0.3824], ["Si", 0.6224, 0.3716, 0.3878], ["Si", 0.8713, 0.1182, 0.3812], ["Si", 0.6247, 0.8749, 0.3822], ["Si", 0.873, 0.6182, 0.3889], ["Si", 0.9971, 0.2474, 0.3388], ["Si", 0.2504, 0.9997, 0.3367], ["Si", 0.9922, 0.7415, 0.3401], ["Si", 0.2514, 0.5005, 0.3398], ["Si", 0.4975, 0.2463, 0.3425], ["Si", 0.7476, 0.9966, 0.3385], ["Si", 0.4981, 0.7526, 0.339], ["Si", 0.7481, 0.4968, 0.3422], ["Si", 0.125, 0.125, 0.2966], ["Si", 0.375, 0.375, 0.2966], ["Si", 0.125, 0.625, 0.2966], ["Si", 0.375, 0.875, 0.2966], ["Si", 0.625, 0.125, 0.2966], ["Si", 0.875, 0.375, 0.2966], ["Si", 0.625, 0.625, 0.2966], ["Si", 0.875, 0.875, 0.2966], ["Si", 0.0, 0.0, 0.2543], ["Si", 0.25, 0.25, 0.2543], ["Si", 0.0, 0.5, 0.2543], ["Si", 0.25, 0.75, 0.2543], ["Si", 0.5, 0.0, 0.2543], ["Si", 0.75, 0.25, 0.2543], ["Si", 0.5, 0.5, 0.2543], ["Si", 0.75, 0.75, 0.2543], ["Si", 0.125, 0.375, 0.2119], ["Si", 0.375, 0.125, 0.2119], ["Si", 0.125, 0.875, 0.2119], ["Si", 0.375, 0.625, 0.2119], ["Si", 0.625, 0.375, 0.2119], ["Si", 0.875, 0.125, 0.2119], ["Si", 0.625, 0.875, 0.2119], ["Si", 0.875, 0.625, 0.2119], ["Si", 0.0, 0.25, 0.1695], ["Si", 0.25, 0.0, 0.1695], ["Si", 0.0, 0.75, 0.1695], ["Si", 0.25, 0.5, 0.1695], ["Si", 0.5, 0.25, 0.1695], ["Si", 0.75, 0.0, 0.1695], ["Si", 0.5, 0.75, 0.1695], ["Si", 0.75, 0.5, 0.1695], ["Si", 0.125, 0.125, 0.1271], ["Si", 0.375, 0.375, 0.1271], ["Si", 0.125, 0.625, 0.1271], ["Si", 0.375, 0.875, 0.1271], ["Si", 0.625, 0.125, 0.1271], ["Si", 0.875, 0.375, 0.1271], ["Si", 0.625, 0.625, 0.1271], ["Si", 0.875, 0.875, 0.1271], ["Si", 0.9929, 0.0043, 0.0848], ["Si", 0.2536, 0.254, 0.0842], ["Si", 0.0055, 0.4919, 0.083], ["Si", 0.243, 0.754, 0.0862], ["Si", 0.5069, 0.9987, 0.0837], ["Si", 0.7563, 0.2438, 0.0843], ["Si", 0.4988, 0.5037, 0.0834], ["Si", 0.749, 0.7522, 0.0818], ["Si", 0.1355, 0.3714, 0.0371], ["Si", 0.3918, 0.1387, 0.0439], ["Si", 0.1272, 0.8892, 0.0448], ["Si", 0.3769, 0.649, 0.0441], ["Si", 0.6265, 0.3666, 0.0442], ["Si", 0.8819, 0.1264, 0.0378], ["Si", 0.6287, 0.881, 0.0352], ["Si", 0.8821, 0.6224, 0.0423], ["Si", 0.0378, 0.2196, 0.9925], ["Si", 0.2545, 0.0204, 0.0089], ["Si", 0.0094, 0.6937, 0.9876], ["Si", 0.2482, 0.5325, 0.0041], ["Si", 0.5393, 0.225, 0.9971], ["Si", 0.7503, 0.0128, 0.9886], ["Si", 0.4503, 0.81, 0.9976], ["Si", 0.7348, 0.5053, 0.0053], ["Ga", 0.5918, 0.7503, 0.6927], ["O", 0.9605, 0.6205, 0.8207], ["O", 0.1219, 0.9283, 0.5312], ["Ga", 0.4158, 0.4163, 0.5151], ["O", 0.6168, 0.4901, 0.8216], ["O", 0.8823, 0.0068, 0.9535], ["O", 0.6463, 0.6371, 0.7343], ["Al", 0.1345, 0.3311, 0.5035], ["Ga", 0.4294, 0.4531, 0.7054], ["O", 0.7895, 0.4644, 0.9585], ["N", 0.0163, 0.2327, 0.536], ["Ga", 0.3433, 0.9504, 0.6765], ["O", 0.4318, 0.5488, 0.7515], ["Ga", 0.6147, 0.7131, 0.5854], ["O", 0.2587, 0.5319, 0.6118], ["Al", 0.6176, 0.8189, 0.9168], ["O", 0.3997, 0.3454, 0.8354], ["Ga", 0.8524, 0.3343, 0.9164], ["Al", 0.1465, 0.3869, 0.7326], ["O", 0.5572, 0.136, 0.4457], ["Ga", 0.0534, 0.5268, 0.8623], ["Al", 0.5697, 0.6127, 0.7861], ["O", 0.4845, 0.4902, 0.9031], ["Al", 0.2453, 0.3884, 0.6393], ["Ga", 0.2962, 0.6097, 0.783], ["Ga", 0.9908, 0.3322, 0.5881], ["O", 0.8718, 0.96, 0.5343], ["Ga", 0.7992, 0.0362, 0.901], ["O", 0.3593, 0.4992, 0.9708], ["O", 0.7695, 0.1664, 0.5615], ["O", 0.1853, 0.6666, 0.5299], ["N", 0.9163, 0.6807, 0.7319], ["O", 0.6596, 0.4033, 0.607], ["Al", 0.6584, 0.4474, 0.5517], ["O", 0.7639, 0.2398, 0.7236], ["O", 0.7141, 0.8782, 0.6911], ["Ga", 0.7215, 0.9949, 0.5602], ["O", 0.9307, 0.691, 0.9452], ["Ga", 0.9012, 0.6354, 0.5631], ["O", 0.0551, 0.843, 0.9951], ["O", 0.6158, 0.5916, 0.9934], ["Al", 0.5909, 0.2043, 0.7349], ["Ga", 0.8718, 0.3226, 0.6878], ["O", 0.3468, 0.9162, 0.9844], ["O", 0.1614, 0.5201, 0.7636], ["O", 0.8898, 0.3553, 0.4387], ["O", 0.2531, 0.352, 0.9093], ["Ga", 0.8144, 0.8171, 0.6393], ["Ga", 0.0374, 0.6474, 0.7706], ["O", 0.808, 0.3963, 0.5383], ["Ga", 0.863, 0.8398, 0.7235], ["O", 0.6986, 0.7004, 0.8114], ["Al", 0.4776, 0.489, 0.8485], ["O", 0.5978, 0.1569, 0.6345], ["Ga", 0.5884, 0.1945, 0.908], ["O", 0.9475, 0.7637, 0.6007], ["O", 0.9512, 0.8709, 0.671], ["O", 0.4805, 0.9157, 0.466], ["Ga", 0.671, 0.5229, 0.6486], ["O", 0.5914, 0.8692, 0.8664], ["O", 0.5108, 0.1198, 0.8584], ["Ga", 0.7971, 0.5489, 0.8283], ["Ga", 0.9119, 0.0184, 0.8022], ["N", 0.079, 0.0216, 0.7866], ["Ga", 0.7203, 0.2445, 0.6092], ["O", 0.777, 0.4701, 0.6877], ["Al", 0.0781, 0.6259, 0.4883], ["O", 0.8174, 0.9589, 0.8488], ["Ga", 0.2148, 0.9064, 0.7912], ["Al", 0.4783, 0.9598, 0.842], ["Al", 0.3843, 0.3855, 0.9337], ["O", 0.008, 0.3851, 0.7081], ["O", 0.5633, 0.3218, 0.5186], ["O", 0.3957, 0.3496, 0.6234], ["O", 0.6174, 0.6233, 0.4409], ["O", 0.1704, 0.2435, 0.7578], ["O", 0.5581, 0.9254, 0.7939], ["O", 0.1082, 0.3682, 0.8319], ["O", 0.5822, 0.057, 0.5287], ["O", 0.2448, 0.2682, 0.4708], ["O", 0.0215, 0.5051, 0.5741], ["Al", 0.4273, 0.5223, 0.609], ["O", 0.8088, 0.9179, 0.7722], ["Al", 0.4519, 0.2202, 0.6528], ["O", 0.2636, 0.8097, 0.465], ["N", 0.4884, 0.2617, 0.9479], ["O", 0.109, 0.1139, 0.4354], ["O", 0.2453, 0.4161, 0.5348], ["O", 0.9773, 0.2734, 0.9498], ["O", 0.1283, 0.2938, 0.6211], ["Al", 0.8486, 0.2533, 0.5214], ["O", 0.1373, 0.6169, 0.983], ["O", 0.6536, 0.1314, 0.9854], ["O", 0.4884, 0.763, 0.9482], ["Al", 0.702, 0.863, 0.8172], ["N", 0.3208, 0.114, 0.6567], ["O", 0.8138, 0.455, 0.7751], ["O", 0.4988, 0.5383, 0.6608], ["O", 0.4474, 0.6884, 0.5984], ["O", 0.5688, 0.0628, 0.7065], ["O", 0.2637, 0.4111, 0.6933], ["O", 0.0579, 0.0269, 0.6069], ["O", 0.1159, 0.6496, 0.437], ["Ga", 0.0796, 0.2123, 0.8081], ["O", 0.2825, 0.9807, 0.7374], ["Al", 0.8886, 0.8485, 0.4934], ["O", 0.0536, 0.4634, 0.4785], ["O", 0.7369, 0.9609, 0.6172], ["Ga", 0.3729, 0.8382, 0.6023], ["Al", 0.604, 0.1815, 0.4946], ["Ga", 0.0241, 0.048, 0.5492], ["Al", 0.4961, 0.2221, 0.8146], ["Al", 0.1522, 0.0913, 0.7375], ["N", 0.6822, 0.6959, 0.6407], ["O", 0.1873, 0.7435, 0.7783], ["Al", 0.0426, 0.9733, 0.9553], ["O", 0.9481, 0.6989, 0.5107], ["O", 0.423, 0.6238, 0.8222], ["O", 0.4837, 0.9201, 0.6368], ["N", 0.8693, 0.4817, 0.8803], ["O", 0.8758, 0.2842, 0.6303], ["Ga", 0.4713, 0.9817, 0.748], ["O", 0.6845, 0.6711, 0.9149], ["Al", 0.0588, 0.8734, 0.6288], ["O", 0.3688, 0.8737, 0.5453], ["O", 0.0714, 0.0985, 0.6918], ["O", 0.2291, 0.8536, 0.636], ["O", 0.6229, 0.8436, 0.5503], ["Al", 0.234, 0.8298, 0.5168], ["O", 0.9734, 0.9233, 0.4567], ["O", 0.7615, 0.2072, 0.4769], ["O", 0.9035, 0.1963, 0.8006], ["O", 0.4255, 0.4863, 0.465], ["Al", 0.509, 0.9143, 0.5184], ["O", 0.194, 0.1626, 0.8517], ["O", 0.6807, 0.952, 0.9383], ["Al", 0.799, 0.564, 0.733], ["O", 0.7312, 0.6054, 0.561], ["Al", 0.1813, 0.5407, 0.5645], ["O", 0.4518, 0.8361, 0.712], ["Al", 0.8251, 0.5901, 0.9226], ["Ga", 0.1526, 0.1301, 0.644], ["Ga", 0.2048, 0.0056, 0.8712], ["O", 0.4532, 0.1459, 0.7687], ["Al", 0.622, 0.9992, 0.6569], ["O", 0.4968, 0.5039, 0.558], ["Al", 0.2406, 0.3166, 0.8589], ["N", 0.7534, 0.2021, 0.8972], ["Ga", 0.5401, 0.5956, 0.9438], ["N", 0.1361, 0.0933, 0.9813], ["O", 0.6373, 0.2563, 0.7881], ["Al", 0.7914, 0.293, 0.7767], ["N", 0.3166, 0.9263, 0.8379], ["O", 0.7538, 0.8023, 0.4696], ["O", 0.5073, 0.3029, 0.6999], ["O", 0.0895, 0.9504, 0.9047]]}, "definitions": "The barrier for holes is the channel's valence edge less the insulator's, and that for electrons is the insulator's conduction edge less the channel's. By our own rule, the glass's valence edge passes over one filled level for every 20 anions, which in oxides usually puts it 0.2 to 0.7 eV under the highest, and with nitrogen can put it further. Its conduction edge passes over up to as many empty levels that are spread over fewer than ten atoms.", "notes_on_the_results": {"why_null": "Most of this design's stacks have no gap, so charge can cross their interfaces and pin the line-up. The mean barriers are left null, as are those of each stack with no gap."}, "run_times": ["r²SCAN and HSE06 on the channel's crystal in our DFT code (8 atoms): 26 s on 16 vCPUs (Intel Xeon).", "melt, quench and vibrations of the glass with PET-MAD, 6 runs (126 atoms): 3,796 to 3,954 s each on 4 vCPUs (AMD EPYC).", "r²SCAN relaxation of the glass in our DFT code, 6 runs (126 atoms): 141 to 302 s each on 16 vCPUs (AMD EPYC).", "levels of the glass in our DFT code, once with HSE06 and twice with dielectric-dependent PBE0, 6 runs (126 atoms): 407 to 602 s each on 16 vCPUs (AMD EPYC).", "melt and quench of the insulator on the channel with PET-MAD, 10 runs (244 atoms): 1,131 to 1,887 s each on 16 vCPUs (AMD EPYC, Intel Xeon).", "r²SCAN relaxation of the stack in our DFT code, 10 runs (244 atoms): 132 to 351 s each on 16 vCPUs (AMD EPYC, Intel Xeon)."]}